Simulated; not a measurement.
{"material": "amorphous Si₉₄Sr₆ oxynitride with 39% N", "family": "silicate glasses and oxynitrides", "design": {"base": "Si", "second": "Sr", "second_percent": 6, "third": null, "third_percent": 0, "fourth": null, "fourth_percent": 0, "nitrogen": 39}, "nominal_atomic_percent": {"N": 24.13, "O": 37.75, "Si": 35.83, "Sr": 2.29}, "method": "One cell of this glass, which learned potentials quenched from the melt and DFT then relaxed. One cell's values scatter about the glass's. Springs kept the hot anions from pairing. So fast a quench leaves more disorder than a real glass has, and the composition may really crystallise or unmix. VASP then calculated the cells in r²SCAN+rVV10 at one k-point, without spin. A cell counts as relaxed if no force is over 0.15 eV/Å. A learned potential proposes how the ions follow a strain or a field, and directions in which it slides are pinned. That can leave one cell's modulus a fifth too high. The moduli are Voigt's averages, an upper bound. Neighbours are counted within 1.32 times the cation's usual distance to its three nearest anions, and their means are over the cations. The mean bond length averages each kind of bond's median. The formation energy is from the elements' crystals and molecules, whose runs had their own cutoff and k-meshes, with no correction. The electrons' responses are plain r²SCAN's. The spectrum is of independent electrons on a finer mesh, with the empty bands raised by HSE06's shift. Tauc's line is fitted where α is 30,000 to 200,000 per cm, and no gap is given where it ends well below the cells' lowest transitions. The index is at 633 nm, from ε∞ in a finite field, with that spectrum's dispersion.", "check_against_measurements": {"summary": "Against measurements on dense films and bulk glasses of oxides and oxynitrides, this method's mean error, and its root-mean-square error in a change, were: density 1% low and 5% (45 cases); Young's modulus 18% low and 21% (29 cases); index 1% high and 3% (34 cases); dielectric constant κ 3% low and 37% (76 cases); Tauc gap 13% low and 23% (31 cases, and 1 with no value). Over amorphous materials of all sorts, they were 1% high and 2% for 50 bond lengths, and 1% high and 13% for 53 coordination numbers. No formation energy or thermal conductivity was compared.", "properties": {"density": {"bar": "met", "least_change_taken_as_resolved": "12%"}, "Young's modulus": {"bar": "missed, with an error in a change of 21% (23% among films), against a bar of 11% and 64% for predicting no change", "least_change_taken_as_resolved": "26%"}, "refractive index": {"bar": "missed, with an error in a change of 4.1% among films, against a bar of 3.5% and 19% for predicting no change", "least_change_taken_as_resolved": "7%"}, "dielectric constant κ": {"bar": "missed, with an error in a change of 37% (45% among films), against a bar of 15% and 90% for predicting no change", "least_change_taken_as_resolved": "57%"}, "Tauc gap": {"bar": "missed, with an error in a change of 23%, against a bar of 9% and 39% for predicting no change", "least_change_taken_as_resolved": "26%"}, "mean bond length": {"bar": "missed, with an error in a change of 2.7% among films, against a bar of 2% and 22% for predicting no change", "least_change_taken_as_resolved": "4%"}, "mean coordination number": {"bar": "missed, with an error in a change of 13% (15% among films), against a bar of 10% and 69% for predicting no change", "least_change_taken_as_resolved": "17%"}}}, "atoms_in_the_cell": {"N": 24, "O": 38, "Si": 36, "Sr": 2}, "density_g_per_cm3": 2.671, "youngs_modulus_gpa": 98.364, "mean_coordination": 4.105, "mean_bond_length_angstrom": 1.769, "formation_energy_ev_per_atom": -2.094, "static_dielectric_constant": 5.91, "refractive_index": 1.702, "tauc_gap_ev": 5.097, "bulk_modulus_gpa": 66.502, "shear_modulus_gpa": 39.236, "electronic_dielectric_constant": 2.837, "hse06_gap_between_levels_at_gamma_ev": 4.099, "failures": [], "structure_from_the_learned_potential": {"cubic_cell_side_angstrom": 11.023, "positions_angstrom": {"N": [[7.612, 4.151, 7.342], [9.165, 4.486, 5.055], [1.089, 7.643, 3.141], [4.854, 5.301, 2.169], [0.451, 8.37, 0.827], [5.92, 9.634, 6.238], [2.946, 7.27, 1.187], [6.193, 4.807, 5.056], [10.731, 10.738, 7.087], [3.294, 4.852, 10.832], [9.63, 6.565, 2.522], [8.761, 1.712, 0.25], [5.661, 2.379, 6.319], [4.823, 7.239, 3.768], [4.662, 3.379, 8.817], [9.14, 3.662, 2.463], [10.625, 9.961, 4.337], [9.923, 9.508, 9.647], [2.464, 10.038, 2.199], [1.467, 9.006, 5.67], [7.445, 5.968, 3.222], [9.638, 1.721, 4.647], [6.942, 2.385, 9.211], [10.374, 5.628, 7.77]], "O": [[8.19, 6.558, 6.329], [5.389, 9.894, 8.824], [4.86, 9.562, 1.042], [7.263, 8.393, 1.953], [9.293, 1.232, 8.655], [10.585, 2.61, 6.985], [5.048, 2.91, 0.543], [8.708, 0.748, 2.743], [9.768, 8.297, 7.363], [7.041, 10.791, 0.981], [1.796, 6.677, 7.191], [0.679, 0.074, 0.024], [0.69, 3.481, 4.897], [2.408, 2.178, 3.412], [10.567, 7.126, 5.231], [6.097, 4.773, 10.661], [8.079, 10.41, 4.872], [5.993, 7.381, 9.989], [9.31, 3.709, 9.505], [4.288, 0.76, 4.673], [7.927, 6.393, 0.533], [1.053, 1.147, 8.755], [2.991, 2.607, 6.013], [3.911, 0.314, 7.201], [0.822, 5.665, 1.181], [1.91, 4.308, 8.471], [5.975, 10.096, 3.368], [1.247, 8.916, 8.348], [8.028, 6.032, 9.099], [1.33, 0.857, 5.346], [4.285, 0.951, 1.959], [1.438, 6.441, 9.778], [3.145, 11.018, 10.666], [7.165, 2.361, 4.014], [4.78, 3.017, 3.684], [2.437, 2.411, 10.316], [9.554, 10.127, 1.172], [3.617, 8.671, 7.39]], "Si": [[0.37, 8.339, 4.496], [8.549, 0.371, 1.079], [1.072, 5.716, 8.315], [6.53, 10.054, 4.846], [0.077, 6.977, 1.865], [3.602, 10.683, 1.237], [8.91, 4.824, 8.433], [8.656, 2.383, 3.337], [6.287, 9.669, 1.825], [4.027, 6.775, 2.408], [6.243, 3.108, 7.758], [5.979, 3.134, 4.769], [10.221, 3.102, 5.46], [1.821, 8.599, 1.889], [10.697, 9.751, 0.078], [2.078, 6.013, 0.215], [8.044, 6.985, 2.018], [1.79, 0.9, 10.199], [9.79, 6.859, 6.619], [4.751, 9.918, 7.371], [3.048, 3.687, 9.484], [10.696, 1.231, 7.874], [4.709, 4.513, 0.734], [9.388, 0.084, 4.2], [5.834, 5.843, 3.666], [2.075, 8.291, 7.075], [3.942, 1.667, 3.341], [6.964, 6.195, 10.309], [8.987, 5.056, 3.31], [5.743, 3.088, 10.114], [8.617, 2.215, 9.76], [7.73, 5.032, 5.873], [0.603, 10.5, 5.662], [1.811, 2.332, 4.909], [4.179, 1.494, 6.151], [10.687, 9.391, 8.211]], "Sr": [[3.897, 8.492, 9.956], [7.559, 8.939, 8.66]]}}, "structure_relaxed_by_dft": {"cubic_cell_side_angstrom": 10.982, "positions_angstrom": {"N": [[7.598, 4.161, 7.367], [9.103, 4.461, 4.984], [1.024, 7.56, 3.073], [4.775, 5.263, 2.245], [0.452, 8.297, 0.747], [5.942, 9.755, 6.304], [2.943, 7.222, 1.183], [6.178, 4.774, 5.06], [10.733, 10.684, 7.002], [3.308, 4.792, 10.835], [9.499, 6.481, 2.316], [8.836, 1.635, 0.224], [5.611, 2.379, 6.349], [4.783, 7.237, 3.805], [4.705, 3.378, 8.843], [8.889, 3.611, 2.373], [10.624, 9.908, 4.258], [9.882, 9.493, 9.567], [2.445, 9.953, 2.213], [1.49, 8.939, 5.598], [7.362, 5.991, 3.198], [9.636, 1.715, 4.558], [6.969, 2.38, 9.222], [10.377, 5.589, 7.728]], "O": [[8.163, 6.533, 6.338], [5.333, 9.913, 8.865], [4.874, 9.463, 1.124], [7.344, 8.577, 2.369], [9.226, 1.159, 8.535], [10.552, 2.592, 6.912], [5.103, 2.883, 0.616], [8.639, 0.696, 2.712], [9.76, 8.258, 7.305], [7.006, 10.738, 0.941], [1.837, 6.636, 7.136], [0.683, 0.049, 0.029], [0.676, 3.518, 4.829], [2.405, 2.229, 3.357], [10.507, 7.07, 5.17], [6.112, 4.774, 10.716], [8.101, 10.348, 4.883], [5.884, 7.153, 9.412], [9.426, 3.58, 9.415], [4.187, 0.777, 4.699], [7.372, 6.902, 0.557], [1.034, 1.141, 8.725], [2.938, 2.653, 6.002], [3.822, 0.36, 7.236], [0.804, 5.599, 1.129], [1.951, 4.273, 8.446], [5.919, 10.305, 3.422], [1.27, 8.873, 8.288], [8.202, 5.898, 9.34], [1.335, 0.872, 5.26], [4.252, 0.916, 1.953], [1.515, 6.413, 9.719], [3.142, 10.911, 10.632], [7.129, 2.24, 4.11], [4.796, 2.98, 3.662], [2.479, 2.355, 10.277], [9.516, 10.01, 1.161], [3.636, 8.663, 7.347]], "Si": [[0.369, 8.277, 4.44], [8.537, 0.31, 1.048], [1.117, 5.68, 8.266], [6.523, 10.136, 4.884], [0.028, 6.915, 1.773], [3.589, 10.587, 1.247], [8.949, 4.757, 8.447], [8.56, 2.328, 3.311], [6.274, 9.722, 1.939], [3.984, 6.767, 2.446], [6.226, 3.102, 7.783], [5.951, 3.097, 4.79], [10.178, 3.102, 5.392], [1.784, 8.536, 1.849], [10.658, 9.689, 0.039], [2.096, 5.959, 0.218], [7.922, 7.097, 2.059], [1.799, 0.861, 10.155], [9.773, 6.815, 6.587], [4.712, 9.953, 7.4], [3.08, 3.653, 9.472], [10.662, 1.207, 7.799], [4.701, 4.471, 0.808], [9.379, 0.063, 4.154], [5.775, 5.824, 3.709], [2.105, 8.251, 7.015], [3.919, 1.65, 3.33], [6.868, 6.209, 10.19], [8.843, 5.019, 3.211], [5.792, 3.082, 10.145], [8.649, 2.141, 9.699], [7.708, 5.009, 5.875], [0.65, 10.451, 5.578], [1.798, 2.367, 4.855], [4.113, 1.525, 6.17], [10.671, 9.358, 8.145]], "Sr": [[3.899, 8.391, 9.898], [7.508, 9.003, 8.498]]}}, "run_times": ["melt and quench on the learned potential PET-MAD-S 1.6 (with VASP's single points, to correct its pressure), 6 runs (99 to 100 atoms): 3,625 to 7,124 s each on 4 vCPUs (AMD EPYC, Intel Xeon).", "r²SCAN+rVV10 relaxation in VASP, 6 runs (99 to 100 atoms): 233 to 699 s each on 16 vCPUs (AMD EPYC).", "r²SCAN response to a field in VASP, 4 runs (99 to 100 atoms): 870 to 1,582 s each on 16 vCPUs (AMD EPYC).", "r²SCAN response to a field in VASP (again, by damped steps, as the Born charges had missed their sum rule) (100 atoms): 2,445 s on 16 vCPUs (AMD EPYC).", "r²SCAN+rVV10 force constants in VASP, 4 runs (99 to 100 atoms): 522 to 608 s each on 16 vCPUs (AMD EPYC, Intel Xeon).", "r²SCAN+rVV10 elastic constants in VASP, 6 runs (99 to 100 atoms): 668 to 1,102 s each on 16 vCPUs (AMD EPYC).", "HSE06 levels in VASP, 4 runs (99 to 100 atoms): 113 to 273 s each on 16 vCPUs (AMD EPYC).", "r²SCAN optical spectrum in VASP, 4 runs (99 to 100 atoms): 523 to 1,434 s each on 16 vCPUs (AMD EPYC)."]}